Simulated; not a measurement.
{"formula": "RbTlSr2I6", "space_group": "R3", "property": "electric field gradients and quadrupole couplings", "method": {"name": "r²SCAN+rVV10", "program": "dft", "known_error": "In our tests on 74 crystals, 83 quadrupole couplings of various elements lay typically 10% from the measured ones, and within 25% four times in five, though small ones can be far off."}, "notes": ["The gradients are for atoms at rest. Vzz is the tensor's principal value of largest size. A coupling is the size of eQVzz/h, for the isotope's tabulated quadrupole moment Q (Stone, IAEA, INDC(NDS)-0833, 2021). A site's number counts its element's sites in the structure's order.", "Spin–orbit coupling is left out, which can move the gradients at and beside Tl and I. In our tests it moved some heavy elements' by next to nothing, and Bi's in Bi₂Se₃ by over half.", "We haven't compared a gradient at Tl with measurement, so the known error doesn't cover it.", "The remaining notes are on the crystal's structure and ground state.", "Without spin–orbit coupling, the gap in r²SCAN+rVV10 of a halide of Tl or Pb is typically about 10% too narrow.", "With spin–orbit coupling a gap in r²SCAN+rVV10 is usually too narrow, so it needn't be nearer the real one than the gap without."], "caution": "Some of these results are doubtful; see the notes after them.", "structure": {"cell": {"a": 8.706, "c": 21.78}, "sites": [["Rb", "3a", 0, 0, 0], ["Tl", "3a", 0, 0, 0.4893], ["Sr", "3a", 0, 0, 0.2821], ["Sr", "3a", 0, 0, 0.7856], ["I", "9b", 0.0141, 0.3881, 0.5422], ["I", "9b", 0.0167, 0.6117, 0.0433]], "relaxed_in": "r²SCAN+rVV10", "starting_structure": "a calculated one from the Alexandria database"}, "values": {"sites": {"Rb": {"Vzz_1e21_V_per_m2": 1.84, "asymmetry": 0.0, "isotope": "87Rb", "quadrupole_coupling_size_MHz": 5.93, "highest_NQR_line_MHz": 2.97}, "Tl": {"Vzz_1e21_V_per_m2": 2.61, "asymmetry": 0.0}, "Sr1": {"Vzz_1e21_V_per_m2": 0.69, "asymmetry": 0.0, "isotope": "87Sr", "quadrupole_coupling_size_MHz": 5.08, "highest_NQR_line_MHz": 0.847}, "Sr2": {"Vzz_1e21_V_per_m2": 0.8, "asymmetry": 0.0, "isotope": "87Sr", "quadrupole_coupling_size_MHz": 5.93, "highest_NQR_line_MHz": 0.988}, "I1": {"Vzz_1e21_V_per_m2": -8.3, "asymmetry": 0.96, "Vzz_axis": "at 85° to its shortest bond (to Sr)", "isotope": "127I", "quadrupole_coupling_size_MHz": 138, "highest_NQR_line_MHz": 36.7}, "I2": {"Vzz_1e21_V_per_m2": 9.09, "asymmetry": 0.69, "Vzz_axis": "at 19° to its shortest bond (to Sr)", "isotope": "127I", "quadrupole_coupling_size_MHz": 151, "highest_NQR_line_MHz": 42.1}}}, "ground_state": {"method": "r²SCAN+rVV10", "program": "dft", "energy_above_hull_meV_per_atom": 53, "magnetic_order": "none"}, "notes_on_the_results": {"notes": ["By Löwdin's projections, I1's p orbital along the axis of Vzz holds 1.87 electrons, and the two across it 1.78 each on average; I2's p orbital along the axis of Vzz holds 1.77 electrons, and the two across it 1.83 each on average. These counts move charge from anions to cations, so they compare only between sites with like neighbours, and to about 0.03 electron. In our tests an imbalance of under 0.2 electron followed the gradient poorly.", "Where the asymmetry is near 1, Vzz's sign and axis say little."]}, "run_times": {"this_property": ["r²SCAN+rVV10 single point with electric field gradients (10 atoms, 98 k-points): 70 s on 4 vCPUs (Intel Xeon).", "r²SCAN+rVV10 single point (10 atoms, 98 k-points): 92 s on 4 vCPUs (Intel Xeon).", "Together these used 11 vCPU-minutes."]}}